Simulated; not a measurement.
{"formula": "BaSr2SnN", "space_group": "P4/mmm", "property": "Bader charges", "method": {"name": "r²SCAN+rVV10, with Bader's analysis of the density", "program": "our DFT code", "known_error": "In our tests on over 100 crystals, our DFT code's and VASP's mean charges of an element differed by 0.01 e in the median, and by about 0.3 e at most, in perchlorates, where our DFT code's match a calculation with all the electrons."}, "notes": ["A Bader charge is not an oxidation state: in a salt it's usually smaller, and in an alloy it also counts how the atoms share the space.", "Our own script averages the atoms' charges, and gives any maximum of the density on a bond between two like atoms of a non-metal or metalloid to those atoms.", "Electrons between the atoms, as in an electride, count as an atom's unless the density has a maximum there.", "The values leave out spin–orbit coupling.", "The remaining notes are on the crystal's structure and ground state.", "r²SCAN+rVV10 can give a metal moments that are too large, or that the real one lacks, and can choose the wrong order."], "caution": "The crystal's structure or ground state is in some doubt; see the notes after the results.", "values": {"mean_charges_e": {"Ba": 1.15, "Sr": 1.35, "Sn": -2.06, "N": -1.8}, "mean_basin_volumes_Å3": {"Ba": 28.1, "Sr": 21.2, "Sn": 58.3, "N": 19.8}}, "structure": {"cell": {"a": 5.284, "c": 5.324}, "sites": [["Ba", "1a", 0, 0, 0], ["Sr", "2e", 0, 0.5, 0.5], ["Sn", "1c", 0.5, 0.5, 0], ["N", "1b", 0, 0, 0.5]], "relaxed_in": "r²SCAN+rVV10", "starting_structure": "a calculated one from the Alexandria database"}, "ground_state": {"method": "r²SCAN+rVV10", "program": "our DFT code", "energy_above_hull_meV_per_atom": 39, "magnetic_order": "ferromagnetic", "kind_of_order_is_decided_in_this_method": false}, "notes_on_the_results": {"notes": ["The remaining notes are on the crystal's structure and ground state.", "The magnetic order is undecided, since the lowest states are too close to rank with confidence."]}, "run_times": {"this_property": ["Our DFT code, r²SCAN+rVV10 single point with Bader charges (5 atoms, 600 k-points, spin-polarised): 54 s on 4 vCPUs (AMD EPYC)."]}}